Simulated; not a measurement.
{"formula": "Ga5As2PS3", "space_group": "Pmm2", "property": "electric field gradients and quadrupole couplings", "method": {"name": "r²SCAN", "program": "dft", "known_error": "In our tests on 74 crystals, 83 quadrupole couplings of various elements lay typically 10% from the measured ones, and within 25% four times in five, though small ones can be far off."}, "notes": ["The gradients are for atoms at rest. Vzz is the tensor's principal value of largest size. A coupling is the size of eQVzz/h, for the isotope's tabulated quadrupole moment Q (Stone, IAEA, INDC(NDS)-0833, 2021). A site's number counts its element's sites in the structure's order.", "The remaining notes are on the crystal's structure and ground state.", "The gap in r²SCAN is typically 20 to 30% too narrow, by our tests."], "structure": {"cell": {"a": 3.853, "b": 11.556, "c": 5.521}, "sites": [["Ga", "1a", 0, 0, 0], ["Ga", "2g", 0, 0.3448, 0.0127], ["Ga", "2h", 0.5, 0.1686, 0.4881], ["As", "2g", 0, 0.174, 0.7508], ["P", "1c", 0.5, 0, 0.2465], ["S", "1b", 0, 0.5, 0.7801], ["S", "2h", 0.5, 0.3373, 0.2628]], "relaxed_in": "r²SCAN", "starting_structure": "a calculated one, made by putting other elements into a structure from the Materials Project or the Crystallography Open Database and relaxing it with the learned potential PET-OMat"}, "values": {"sites": {"Ga1": {"Vzz_1e21_V_per_m2": -0.61, "asymmetry": 0.42, "isotope": "69Ga", "quadrupole_coupling_size_MHz": 2.5, "highest_NQR_line_MHz": 1.29}, "Ga2": {"Vzz_1e21_V_per_m2": -6.58, "asymmetry": 0.13, "isotope": "69Ga", "quadrupole_coupling_size_MHz": 27.2, "highest_NQR_line_MHz": 13.6}, "Ga3": {"Vzz_1e21_V_per_m2": 2.93, "asymmetry": 0.2, "isotope": "69Ga", "quadrupole_coupling_size_MHz": 12.1, "highest_NQR_line_MHz": 6.1}, "As": {"Vzz_1e21_V_per_m2": -1.99, "asymmetry": 0.76, "Vzz_axis": "along a", "isotope": "75As", "quadrupole_coupling_size_MHz": 14.9, "highest_NQR_line_MHz": 8.16}, "P": {"Vzz_1e21_V_per_m2": 0.4, "asymmetry": 0.23}, "S1": {"Vzz_1e21_V_per_m2": -15.0, "asymmetry": 0.55, "isotope": "33S", "quadrupole_coupling_size_MHz": 25.1, "highest_NQR_line_MHz": 13.2}, "S2": {"Vzz_1e21_V_per_m2": -10.9, "asymmetry": 0.13, "isotope": "33S", "quadrupole_coupling_size_MHz": 18.2, "highest_NQR_line_MHz": 9.14}}}, "ground_state": {"method": "r²SCAN", "program": "dft", "energy_above_hull_meV_per_atom": 17, "magnetic_order": "none"}, "notes_on_the_results": {"notes": ["By Löwdin's projections, As's p orbital along the axis of Vzz holds 1.23 electrons, and the two across it 1.22 each on average. These counts move charge from anions to cations, so they compare only between sites with like neighbours, and to about 0.03 electron. In our tests an imbalance of under 0.2 electron followed the gradient poorly."]}, "run_times": {"this_property": ["r²SCAN single point with electric field gradients (11 atoms, 160 k-points): 18 s on 4 vCPUs (AMD EPYC).", "r²SCAN single point (11 atoms, 160 k-points): 35 s on 4 vCPUs (AMD EPYC).", "Together these used 3.5 vCPU-minutes."]}}